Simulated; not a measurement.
{"material": "amorphous SiO₂/largely crystalline HfO₂ with an oxide layer of 50% Po and 50% Zr", "family": "dipole layers between amorphous silica and largely crystalline hafnia", "design": {"dopant": "Zr", "codopant": "Po", "share": 50}, "added_cations_1e14_per_cm2": {"Po": 3.63, "Zr": 3.63}, "method": "Learned potentials made this structure. NEP89 quenched the two films, and PET-MAD relaxed them, and then, with every mass set to 25 u, melted the middle of the stack at 5000 K, held it at 3200 K for 4.5 ps, cooled it to 1400 K in 9 ps and then to 100 K, and relaxed it. r²SCAN at 500 eV (PAW, Γ point, dipole correction) then relaxed it for up to 12 steps, towards 0.12 eV/Å. Atoms tagged 0 stayed where the potentials put them, and those tagged 2 moved as one body. The undoped stacks' and crystalline oxides' values were calculated beforehand in the DFT code, with the same PAW files. A threshold shift is the vacuum step of a blank, which is the same stack with a layer of HfO₂, less this stack's.", "check_against_measurements": "This method missed its check: for six elements, differences between mean shifts were 0.32 V off, where 0.25 was allowed and predicting no change gives 0.44. That supports a large change's direction, and not its size. The other quantities are unchecked. No measured shift was compared for Po. No measured shift was compared for Zr.", "limits": "There is no silicon channel, gate metal or fixed charge, and the layer was put at the interface by hand. The potentials have no explicit long-range electrostatics. PET-MAD's energies favour large dipoles more than r²SCAN's do, so it probably exaggerates differences between layers. The slab's free faces can set its gap. The melt's height is fixed by an assumed volume for each oxide, which the added thickness mostly repeats.", "note": "This is one small glass. Its step scatters from glass to glass by 0.6 to 1.2 V, depending on the layer, so only the mean of many is a prediction. A state's shares are as the DFT code divides it among the atoms, and another division would give other shares.", "zero_of_the_shifts": "The blank only adds HfO₂ to HfO₂, which should shift nothing, yet its vacuum step lies 0.26 ± 0.05 V from that of the stack with no layer, for an unknown cause. So the zero of these shifts is unsure by about that much, and those from the blank were mostly more negative than the measured ones.", "threshold_shift_of_all_cells_V": {"mean": -0.656, "standard_error": 0.065, "cells": 125, "mean_from_the_stack_with_no_layer": -0.385}, "r2SCAN": {"vacuum_step_hafnia_less_silica_eV": -1.949, "slab_gap_eV": 3.061, "highest_filled_state_shares": {"Si": 0.03, "O": 0.88, "Hf": 0.0, "Zr": 0.0, "Po": 0.08}, "lowest_empty_state_shares": {"Si": 0.02, "O": 0.47, "Hf": 0.03, "Zr": 0.01, "Po": 0.48}, "threshold_shift_V": -0.073, "largest_force_left_eV_per_angstrom": 0.042, "dopants": {"Po": {"effective_coordination_number": 3.66, "oxygen_bond_angstrom": 2.088, "share_of_its_oxygens_on_Si": 0.62, "share_of_its_oxygens_on_Hf": 0.38}, "Zr": {"effective_coordination_number": 5.25, "oxygen_bond_angstrom": 2.071, "share_of_its_oxygens_on_Si": 0.41, "share_of_its_oxygens_on_Hf": 0.68}}, "Si_O_Si_bridges": 38, "oxygens_on_one_Si": 20, "O_O_bonds": 0}, "structure_from_the_learned_potentials": {"cell_angstrom": [10.5, 10.5, 30.0], "elements": "Si O Si O Si O Si Si O O O Si O Si O O O Si O O O O Si O Si O O O O Si O O O O O O Si Si Si Si Si O O O O O Si O O O O O O O O O Si O O O Si Si O O O Si O Si O O Si Si O O Hf Hf O O Hf O Hf O O O O Hf Hf O Hf O Hf O O Hf O O O O O Hf O Hf O O O O Hf O O O O Hf O O Hf O O Hf Hf O O Hf O Hf Hf O Hf O O O Hf O O O Hf O O O O O O Hf Hf O Zr O Po O O O O O Zr O O Po O O Po O O Zr O O Po Zr O O", "tags": "010100001111110111111101100110010010111010000111100000100001010011010010121221122121122112221112211121211111221211112211122212121221221222121222111111111111111111111111", "positions_angstrom": [[3.743, 9.258, 7.536], [5.031, 3.592, 11.248], [0.996, 9.025, 6.695], [4.084, 1.156, 10.866], [5.669, 6.847, 7.702], [3.729, 0.395, 7.75], [1.188, 6.043, 6.375], [9.689, 3.949, 6.144], [5.823, 9.253, 14.634], [4.42, 9.495, 12.222], [6.535, 6.312, 19.656], [8.725, 1.148, 9.586], [9.787, 8.85, 12.504], [1.427, 4.102, 11.2], [6.398, 7.084, 9.127], [5.906, 7.395, 12.957], [0.114, 6.727, 14.721], [3.105, 6.341, 17.455], [0.265, 4.619, 10.169], [8.85, 10.299, 10.44], [8.42, 7.638, 15.937], [2.058, 5.355, 11.984], [3.985, 4.706, 6.497], [8.424, 3.783, 12.739], [3.11, 0.868, 14.459], [5.349, 4.508, 5.571], [6.988, 3.467, 7.404], [8.931, 2.389, 10.6], [2.876, 9.978, 15.271], [10.188, 5.199, 8.81], [9.614, 4.097, 7.771], [7.09, 5.454, 10.948], [8.946, 6.193, 9.094], [3.477, 3.138, 6.735], [7.129, 9.717, 12.375], [4.702, 2.614, 8.817], [7.437, 4.181, 13.93], [5.783, 9.013, 12.962], [4.083, 2.672, 10.33], [4.295, 1.884, 7.432], [9.39, 6.252, 15.63], [2.595, 9.152, 6.387], [4.532, 5.652, 7.747], [8.241, 4.316, 5.438], [0.747, 9.041, 8.305], [2.549, 3.253, 10.379], [8.511, 9.24, 11.614], [6.008, 4.822, 13.485], [8.127, 7.858, 10.872], [8.18, 1.117, 6.4], [0.695, 7.567, 6.028], [9.844, 1.242, 8.41], [0.072, 10.287, 6.206], [0.232, 5.026, 5.558], [2.079, 9.977, 10.695], [2.716, 5.594, 5.972], [6.854, 4.629, 6.253], [5.634, 1.477, 6.62], [7.288, 1.22, 8.811], [7.025, 3.034, 15.002], [9.772, 1.103, 6.758], [9.431, 2.66, 12.111], [5.046, 8.304, 7.2], [3.22, 8.6, 8.929], [4.112, 6.83, 18.753], [7.686, 6.63, 9.987], [6.85, 6.189, 6.763], [1.742, 8.808, 9.61], [0.929, 5.877, 7.986], [10.278, 2.436, 5.96], [3.258, 0.031, 11.67], [7.044, 1.832, 7.315], [3.856, 4.97, 17.218], [3.073, 3.09, 22.549], [5.539, 1.556, 18.91], [1.824, 6.582, 24.135], [5.928, 4.837, 24.559], [6.715, 5.038, 17.229], [3.082, 10.075, 20.374], [0.678, 4.833, 24.562], [1.825, 3.085, 24.135], [1.985, 9.762, 18.572], [8.323, 3.084, 22.549], [4.769, 10.084, 19.259], [9.6, 2.941, 15.557], [9.736, 8.333, 23.031], [7.075, 3.085, 24.136], [9.732, 5.3, 16.907], [2.843, 3.138, 20.358], [0.68, 8.333, 24.555], [4.487, 8.337, 23.031], [5.602, 10.086, 22.746], [4.171, 4.879, 20.796], [5.374, 4.844, 18.677], [1.536, 4.852, 20.525], [0.68, 1.335, 24.558], [8.322, 6.588, 22.549], [4.235, 1.413, 20.924], [4.158, 3.044, 18.86], [5.593, 8.237, 19.298], [3.121, 4.838, 24.507], [8.305, 6.755, 20.47], [0.35, 6.581, 22.746], [7.874, 0.112, 15.806], [1.809, 8.262, 20.523], [9.418, 9.62, 18.661], [8.584, 10.149, 20.431], [6.122, 8.397, 17.357], [0.352, 3.085, 22.745], [3.071, 10.084, 22.547], [7.22, 1.029, 19.993], [9.737, 4.833, 23.032], [1.942, 1.301, 19.939], [9.152, 3.407, 18.639], [8.253, 2.911, 20.382], [2.496, 0.668, 12.948], [8.372, 1.338, 24.507], [1.823, 10.083, 24.132], [9.388, 9.692, 16.567], [6.969, 2.172, 17.458], [4.298, 8.218, 20.937], [9.737, 1.336, 23.031], [5.929, 1.335, 24.561], [7.073, 6.586, 24.134], [8.171, 3.656, 16.778], [3.122, 8.335, 24.506], [0.134, 4.807, 18.892], [3.121, 1.337, 24.5], [7.216, 8.618, 20.356], [8.369, 4.836, 24.504], [4.487, 4.836, 23.032], [9.234, 4.808, 20.806], [8.372, 8.336, 24.507], [8.321, 10.087, 22.55], [0.496, 8.302, 18.942], [5.601, 3.086, 22.747], [3.072, 6.586, 22.549], [5.93, 8.338, 24.558], [0.38, 8.245, 16.929], [0.348, 10.084, 22.745], [6.481, 3.475, 19.751], [4.489, 1.335, 23.03], [7.075, 10.085, 24.136], [5.601, 6.587, 22.744], [0.056, 1.501, 14.736], [0.082, 9.925, 14.974], [1.9, 1.316, 17.736], [2.024, 1.916, 15.127], [9.454, 1.376, 13.064], [8.216, 5.323, 14.864], [1.725, 6.372, 18.411], [0.034, 0.937, 17.034], [6.15, 1.172, 15.711], [4.831, 0.946, 17.123], [3.032, 7.325, 16.219], [0.466, 7.024, 12.303], [9.573, 1.37, 20.939], [9.654, 8.369, 20.945], [6.301, 7.434, 15.629], [1.906, 7.995, 13.244], [1.465, 3.314, 18.523], [1.612, 8.435, 15.197], [9.71, 6.676, 19.076], [1.124, 7.566, 10.41], [5.235, 5.584, 11.794], [2.817, 6.49, 20.488], [4.638, 1.337, 14.365], [0.489, 3.183, 12.189]]}, "structure_after_r2SCAN": {"cell_angstrom": [10.5, 10.5, 30.0], "elements": "Si O Si O Si O Si Si O O O Si O Si O O O Si O O O O Si O Si O O O O Si O O O O O O Si Si Si Si Si O O O O O Si O O O O O O O O O Si O O O Si Si O O O Si O Si O O Si Si O O Hf Hf O O Hf O Hf O O O O Hf Hf O Hf O Hf O O Hf O O O O O Hf O Hf O O O O Hf O O O O Hf O O Hf O O Hf Hf O O Hf O Hf Hf O Hf O O O Hf O O O Hf O O O O O O Hf Hf O Zr O Po O O O O O Zr O O Po O O Po O O Zr O O Po Zr O O", "tags": "010100001111110111111101100110010010111010000111100000100001010011010010121221122121122112221112211121211111221211112211122212121221221222121222111111111111111111111111", "positions_angstrom": [[3.743, 9.258, 7.536], [5.031, 3.543, 11.259], [0.996, 9.025, 6.695], [4.074, 1.123, 10.856], [5.669, 6.847, 7.702], [3.729, 0.395, 7.75], [1.188, 6.043, 6.375], [9.689, 3.949, 6.144], [5.853, 9.191, 14.644], [4.456, 9.471, 12.228], [6.597, 6.306, 19.678], [8.721, 1.11, 9.581], [9.833, 8.828, 12.454], [1.43, 4.083, 11.191], [6.398, 7.084, 9.127], [5.908, 7.342, 12.946], [0.129, 6.713, 14.701], [3.165, 6.331, 17.458], [0.262, 4.617, 10.174], [8.818, 10.229, 10.392], [8.438, 7.614, 15.92], [2.051, 5.328, 11.988], [3.985, 4.706, 6.497], [8.459, 3.75, 12.738], [3.14, 0.845, 14.486], [5.349, 4.508, 5.571], [6.988, 3.467, 7.404], [8.947, 2.318, 10.628], [2.87, 9.978, 15.33], [10.188, 5.199, 8.81], [9.614, 4.097, 7.771], [7.085, 5.383, 10.896], [8.946, 6.193, 9.094], [3.477, 3.138, 6.735], [7.164, 9.665, 12.398], [4.702, 2.614, 8.817], [7.477, 4.133, 13.938], [5.812, 8.959, 12.967], [4.08, 2.642, 10.328], [4.295, 1.884, 7.432], [9.42, 6.233, 15.623], [2.595, 9.152, 6.387], [4.532, 5.652, 7.747], [8.241, 4.316, 5.438], [0.747, 9.041, 8.305], [2.55, 3.233, 10.371], [8.526, 9.193, 11.603], [6.055, 4.774, 13.489], [8.115, 7.78, 10.928], [8.18, 1.117, 6.4], [0.695, 7.567, 6.028], [9.844, 1.242, 8.41], [0.072, 10.287, 6.206], [0.232, 5.026, 5.558], [2.081, 9.93, 10.734], [2.716, 5.594, 5.972], [6.854, 4.629, 6.253], [5.634, 1.477, 6.62], [7.288, 1.22, 8.811], [7.08, 2.991, 15.012], [9.772, 1.103, 6.758], [9.459, 2.608, 12.127], [5.046, 8.304, 7.2], [3.22, 8.6, 8.929], [4.162, 6.838, 18.751], [7.677, 6.598, 9.984], [6.85, 6.189, 6.763], [1.745, 8.795, 9.607], [0.929, 5.877, 7.986], [10.278, 2.436, 5.96], [3.281, -0.008, 11.682], [7.044, 1.832, 7.315], [3.944, 4.975, 17.213], [3.173, 3.095, 22.544], [5.573, 1.551, 18.961], [1.924, 6.587, 24.13], [6.027, 4.842, 24.554], [6.789, 5.08, 17.239], [3.153, 10.055, 20.373], [0.778, 4.838, 24.557], [1.925, 3.09, 24.13], [2.047, 9.762, 18.565], [8.422, 3.089, 22.545], [4.838, 10.062, 19.281], [9.649, 2.914, 15.578], [9.836, 8.338, 23.026], [7.174, 3.09, 24.131], [9.769, 5.297, 16.904], [2.897, 3.132, 20.361], [0.78, 8.338, 24.551], [4.587, 8.342, 23.026], [5.701, 10.091, 22.741], [4.248, 4.888, 20.784], [5.451, 4.834, 18.691], [1.61, 4.851, 20.533], [0.779, 1.34, 24.553], [8.421, 6.593, 22.544], [4.334, 1.418, 20.916], [4.199, 3.052, 18.865], [5.668, 8.22, 19.309], [3.22, 4.843, 24.502], [8.381, 6.76, 20.468], [0.45, 6.586, 22.741], [7.841, 0.065, 15.946], [1.888, 8.251, 20.523], [9.498, 9.616, 18.656], [8.668, 10.156, 20.424], [6.164, 8.331, 17.353], [0.452, 3.09, 22.74], [3.171, 10.089, 22.543], [7.31, 1.026, 19.958], [9.837, 4.838, 23.027], [2.037, 1.285, 19.948], [9.193, 3.4, 18.631], [8.32, 2.906, 20.384], [2.537, 0.63, 12.975], [8.471, 1.343, 24.502], [1.923, 10.088, 24.128], [9.414, 9.639, 16.57], [6.936, 2.23, 17.471], [4.383, 8.202, 20.939], [9.837, 1.34, 23.027], [6.029, 1.34, 24.556], [7.173, 6.591, 24.129], [8.206, 3.66, 16.787], [3.221, 8.34, 24.501], [0.186, 4.792, 18.9], [3.221, 1.342, 24.496], [7.309, 8.616, 20.328], [8.468, 4.841, 24.499], [4.587, 4.841, 23.027], [9.325, 4.801, 20.791], [8.472, 8.34, 24.502], [8.421, 10.092, 22.545], [0.564, 8.296, 18.945], [5.7, 3.09, 22.742], [3.172, 6.59, 22.544], [6.03, 8.343, 24.553], [0.421, 8.206, 16.928], [0.448, 10.089, 22.741], [6.534, 3.467, 19.791], [4.589, 1.34, 23.025], [7.175, 10.09, 24.132], [5.7, 6.592, 22.739], [0.107, 1.478, 14.765], [0.072, 9.883, 14.96], [1.958, 1.298, 17.727], [2.077, 1.914, 15.154], [9.479, 1.343, 13.103], [8.249, 5.29, 14.864], [1.79, 6.347, 18.413], [0.11, 0.882, 17.002], [6.161, 1.168, 15.77], [4.822, 0.935, 17.176], [3.068, 7.303, 16.208], [0.526, 7.022, 12.279], [9.653, 1.374, 20.931], [9.745, 8.373, 20.934], [6.33, 7.407, 15.63], [1.956, 7.977, 13.244], [1.494, 3.281, 18.53], [1.632, 8.409, 15.196], [9.773, 6.673, 19.069], [1.15, 7.528, 10.39], [5.287, 5.505, 11.804], [2.892, 6.479, 20.494], [4.67, 1.299, 14.401], [0.513, 3.138, 12.176]]}, "run_times": ["melt and quench of 2 cells with the learned potential PET-MAD, 64 runs (168 atoms): 2,238 to 5,325 s each on 4 vCPUs (AMD EPYC, Intel Xeon).", "r²SCAN relaxation, 127 runs (168 atoms): 553 to 5,381 s each on 16 vCPUs (AMD EPYC, Intel Xeon).", "HSE06 single point, 4 runs (168 atoms): 785 to 1,457 s each on 16 vCPUs (AMD EPYC, Intel Xeon)."]}